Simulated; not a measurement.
{"formula": "AgPoBr4", "space_group": "Cccm", "property": "optical response and colour of a metal", "method": {"name": "r²SCAN+rVV10", "program": "dft", "known_error": "In our tests on 21 metals, its reflectance near 633 nm missed the measured one by 4 percentage points in the median, but by 19 to 28 in copper, TiN and AuAl₂, and in an earlier test by 38 in VN."}, "notes": ["The spectrum is that of independent particles, without local fields or spin–orbit coupling. The free electrons' damping isn't calculated, but taken as 0.1 eV. The transitions between bands are smeared by 0.1 eV, and their lifetimes, which would smooth peaks and dips, are left out.", "The lowest plasmon is taken as the first energy at which ε₁ rises through zero with an ε₂ under 2, or under 5 if that zero is sharp. The strongest peak of energy loss can lie far higher.", "The remaining notes are on the crystal's structure and ground state.", "Nearly all the compounds of Po from which the hull is built are copies of like elements' compounds, so a missing competing phase is likelier than usual."], "caution": "The crystal's structure or ground state is in some doubt; see the notes after the results.", "values": {"unscreened_plasma_energy_of_free_electrons_eV": 4.16, "least_unscreened_plasma_energy_over_polarisations_eV": 0.24, "polarisation_of_plasmon_and_onset": "along c", "lowest_plasmon_eV": 3.23, "interband_onset_eV": null, "width_of_clear_window_above_plasmon_eV": 0.0, "reflectance_percent": {"450 nm": 22, "550 nm": 38, "633 nm": 53, "650 nm": 55}, "permittivity_at_633_nm": {"ε1": -0.33, "ε2": 1.4}, "interband_ε2": {"0.5 eV": 2.9, "0.75 eV": 1.4, "1 eV": 3.2, "1.25 eV": 4.7, "1.5 eV": 2.8, "2 eV": 1.2, "3 eV": 2.4, "5 eV": 2.6}, "plasmonic_quality_−ε1/ε2_at_633_nm": 0.23, "colour_CIELAB": {"L*": 69, "a*": 8, "b*": 23, "C*": 24}, "sunlight_absorbed_by_an_opaque_piece_percent": 50, "daylight_through_a_10_nm_film_percent": 70, "width_of_hyperbolic_range_eV": 1.92, "absorption_of_a_small_sphere_in_water_um2_per_um3": {"400 to 700 nm": 40, "700 to 1350 nm": 7.4}, "mean_interband_ε2_from_800_to_2500_nm": 3.0}, "structure": {"cell": {"a": 8.232, "b": 11.213, "c": 8.25}, "sites": [["Ag", "4a", 0, 0, 0.25], ["Po", "4e", 0.25, 0.25, 0], ["Br", "8h", 0, 0.2568, 0.25], ["Br", "8l", 0.2424, 0.0028, 0]], "relaxed_in": "r²SCAN+rVV10", "starting_structure": "a guess, made by putting other elements into another crystal's structure, with its cell estimated from like compounds, by learned potentials and a fit to DFT's volumes"}, "ground_state": {"method": "r²SCAN+rVV10", "program": "dft", "energy_above_hull_meV_per_atom": 46, "magnetic_order": "none"}, "notes_on_the_results": {"notes": ["A reflectance is a flat surface's at normal incidence, and the colour is that of its mirror reflection in daylight. They and ε are means over polarisations. The film is free-standing, and the sunlight is AM1.5G. The sphere is far smaller than the wavelength, and a value for a range is a mean over photon energy.", "The crystal is so anisotropic that the film is calculated from the whole tensor of ε, and not from its mean. The film's value is the daylight that passes through flat grains which are much wider than the wavelength, averaged over all their orientations, for unpolarised light that falls face on. A single crystal 10 nm thick would pass 58 to 82%, depending on its orientation. A film whose grains are far smaller than its thickness would pass 70%, by Bruggeman's effective medium. We haven't tested either model of the grains against a measured film, and grains of a size between them can give a value outside both.", "The free electrons' plasma energy is 4.16 eV (5.1 along a, 0.2 along b and 5.1 along c). The plasmon is given for light polarised along c, where the crystal conducts best. That polarisation's ε₁ first rises through zero at 2.81 eV, but with an ε₂ of 2.5 that is too damped to count as a plasmon. With such a loss a zero counts only if its width is under a fifth of its energy, and this one's width is more than that energy. The lowest zero that is sharp, or has little loss, is the plasmon at 3.23 eV. By axis, the lowest plasmons are: 3.21 eV (a zero at 2.75 eV is too damped) along a, 5.12 eV along b and 3.23 eV (a zero at 2.81 eV is too damped) along c.", "Up to 8 eV, the mean ε₂ of the transitions between bands has local peaks of 4.8 at 1.2 eV, 2.5 at 3.0 eV, 6.8 at 4.0 eV and 4.3 at 7.2 eV. For light polarised along c, the ε₂ of the transitions between bands is already over 1 at 0.3 eV, the lowest energy that is looked at, so no onset is given. It is over 1 at the plasmon, so no clear window, in which it would stay under 1, opens there.", "At 633 nm, by axis, ε is −3.9 + 2.0i along a, 6.8 + 0.37i along b and −3.9 + 2.0i along c. Depending on the polarisation, it reflects 70% along a, 20% along b and 69% along c, a contrast of 50 points.", "Between 0.5 and 5 eV, a small sphere of it in water absorbs with its most prominent peak at 2.00 eV, where its cross-section for each volume is 73 μm² per μm³ and ε is −3.5 + 1.9i for the polarisation that absorbs most. The sphere's plasmon needs ε₁ near −3.5 and a small ε₂.", "From 0.3 eV, the lowest energy that is looked at, to 2.22 eV the crystal is hyperbolic: ε₁ is negative for one polarisation and positive for another, and in both larger in size than ε₂. The loss matters least at 0.76 eV, where ε is −40 + 7.7i along a, 7.1 + 0.33i along b and −40 + 7.7i along c. Its upper end is set by the negative ε₁, and just beyond it ε is −2.0 + 2.0i along a.", "The remaining notes are on the crystal's structure and ground state.", "In our runs, under 1% of the halogen-rich crystals that began from a measured structure were metals without moments. So the real crystal may distort, split its valences or take moments, and have a gap, though HSE06 seldom opened one in such a metal's own structure."]}, "run_times": {"this_property": ["r²SCAN+rVV10 single point with independent-particle optics (12 atoms, 192 k-points, 102 empty bands, k·p interpolation between the k-points): 23 min on 16 vCPUs (Intel Xeon)."]}}